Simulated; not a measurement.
{"formula": "Ac2CoMnO6", "space_group": "Fm-3m", "property": "magnetocrystalline anisotropy and orbital moments", "method": {"name": "r²SCAN with spin–orbit coupling, by second variation with a local stand-in for r²SCAN's exchange–correlation kernel in the spins' response", "program": "dft", "known_error": "On insulators with first-row d³ or high-spin d⁵ ions in our tests, it missed the measured anisotropy by up to 0.35 meV per magnetic atom."}, "notes": ["The finest k-mesh has 2,744 points, with 77 empty bands and a smearing of 0.1 eV.", "By its cubic symmetry the crystal has no anisotropy of second order.", "The remaining notes are on the crystal's structure and ground state.", "In our tests on oxides, the gap in r²SCAN with a U missed measured ones by 0.5 eV on average, and was about as often too wide as too narrow.", "r²SCAN+U can choose the wrong magnetic order, or give one to a crystal that really has none."], "caution": "Some of these results are doubtful; see the notes after them.", "values": {"anisotropy_constant_MJ_per_m3": null}, "structure": {"cell": {"a": 7.883}, "sites": [["Co", "4a", 0, 0, 0], ["Mn", "4b", 0.5, 0.5, 0.5], ["Ac", "8c", 0.25, 0.25, 0.25], ["O", "24e", 0.2581, 0, 0]], "relaxed_in": "r²SCAN+U (U = 2.3 eV on Co and 1.7 eV on Mn)", "starting_structure": "a calculated one from the Alexandria database"}, "ground_state": {"method": "r²SCAN+U", "program": "dft", "energy_above_hull_meV_per_atom": 0, "magnetic_order": "ferromagnetic"}, "notes_on_the_results": {"notes": ["The cell in which it was calculated lacks the crystal's cubic symmetry, so the constant below is only that cell's error, and isn't given as a value.", "None of the figures below is given as a value, since r²SCAN loses the gap that the crystal has in its ground state.", "Spin–orbit coupling is added to the collinear state by second variation. In r²SCAN the spin moments within atomic spheres are Co 2.45, Mn 2.62, O 0.07 μB. This calculation leaves out the U, so its moments and gap differ from the ground state's. The net spin moment gives μ₀M = 0.57 T. The magnetic atoms are taken to be those of Co and Mn.", "The easy axis comes out as [1 −1 −1]. Spins at right angles to it, along [110], cost 0.0312 meV per magnetic atom more, so K = 0.082 MJ/m³, to within about 0.004 from the k-points and their smearing.", "Orbital moments within atomic spheres, in second variation, with the spins along [1 −1 −1] and then along [110], and positive where parallel to the atom's spin: Co 0.158 and 0.155; Mn −0.006 and −0.006 μB."]}, "run_times": {"this_property": ["r²SCAN single point with force-theorem magnetic anisotropy (10 atoms, 4×4×4 k-mesh, spin-polarised): 32 s on 4 vCPUs (Intel Xeon).", "r²SCAN single point with force-theorem magnetic anisotropy, 2 runs (10 atoms, 7×7×7 k-mesh, spin-polarised): 25 s and 96 s (14×14×14 k-mesh for the non-self-consistent bands) on 16 vCPUs (Intel Xeon).", "pymatgen, Ewald sums of magnetic dipoles: 1 s on 4 vCPUs (AMD EPYC).", "Together these used 34 vCPU-minutes."]}}